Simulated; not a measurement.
{"formula": "Pb2MgSnCl8", "space_group": "P2/m", "property": "refractive index and optical absorption", "method": {"name": "r²SCAN+rVV10 by independent particles, moved to HSE06's gap, without excitons, local fields, phonons or spin–orbit coupling", "program": "dft", "known_error": "In our tests on 54 crystals with direct gaps over 1.2 eV, it missed the refractive index measured below the gap by 3% on average, while Abbe numbers were about a quarter too high, and absorption near the edge was often only half the measured."}, "notes": ["If p, d or f levels of Pb form a band edge, spin–orbit coupling mixes them, which can brighten a weak or forbidden transition, though not one that parity forbids, and can shrink the spread between polarisations.", "The onsets share the error of HSE06's gap. In our tests on ten halides of Tl or Pb, HSE06 without spin–orbit coupling missed the measured gap by 0.3 eV on average, either way.", "In our tests on five halides of Tl or Pb, HSE06's gap with the coupling was 0.4 to 1.0 eV narrower than the measured one.", "Coordinates of k are in the reciprocal axes of the conventional cell.", "The remaining notes are on the crystal's structure and ground state.", "Without spin–orbit coupling, the gap in r²SCAN+rVV10 of a halide of Tl or Pb is typically about 10% too narrow.", "With spin–orbit coupling a gap in r²SCAN+rVV10 is usually too narrow, so it needn't be nearer the real one than the gap without."], "caution": "Some of these results are doubtful; see the notes after them.", "structure": {"cell": {"a": 6.275, "b": 8.316, "c": 6.533, "beta": 90.15}, "sites": [["Pb", "2i", 0, 0.2371, 0], ["Mg", "1g", 0.5, 0, 0.5], ["Sn", "1h", 0.5, 0.5, 0.5], ["Cl", "2m", 0.2792, 0, 0.8213], ["Cl", "2n", 0.2512, 0.5, 0.8546], ["Cl", "4o", 0.2686, 0.2242, 0.3606]], "relaxed_in": "r²SCAN+rVV10", "starting_structure": "a calculated one from the Alexandria database"}, "values": {"refractive_index_at_long_wavelengths": 2.01, "electronic_permittivity": 4.05, "refractive_index_at_589_nm": 2.09, "refractive_index_at_589_nm_by_polarisation": {"at 39° from c": 2.06, "at 39° from a": 2.1, "along b": 2.11}, "birefringence_at_long_wavelengths": 0.049, "birefringence_at_589_nm": 0.048, "abbe_number": 18, "onset_of_direct_absorption_at_1_per_μm_eV": 4.06, "onset_above_band_gap_eV": 0.41, "onset_of_direct_absorption_at_10_per_μm_eV": 4.13, "direct_absorption_at_589_nm_per_μm": 0, "efficiency_of_an_ideal_solar_cell_0.5_μm_thick_by_direct_absorption_percent": 0.0}, "ground_state": {"method": "r²SCAN+rVV10", "program": "dft", "energy_above_hull_meV_per_atom": 76, "magnetic_order": "none"}, "notes_on_the_results": {"notes": ["Every transition is moved up by 0.51 eV, which makes the least direct gap 3.94 eV, as in HSE06. The band gap in HSE06 is 3.65 eV, and without phonons nothing is absorbed between the two.", "The transition across r²SCAN+rVV10's least direct gap, at a point near k = (0.1, 0.5, 0.17), is weak: its Kane energy 2|p|²/m is 0.13 eV, as a mean over polarisations. The first transition at that point whose mean Kane energy is 1 eV or more lies 0.45 eV higher.", "Some polarisation reaches 1 per μm at 3.98 eV, and at 4.08 eV all of them do, a spread of 0.10 eV. The first polarisation lies along b and the last at 18° from c, 90° apart.", "Up to 11 eV, the mean ε₂, smoothed by 0.1 eV, has peaks of 2.7 at 4.3 eV and 8.4 at 6.4 eV.", "Spin–orbit coupling, which is left out, narrows the least direct gap by 0.44 eV, and may move the onsets by as much."]}, "run_times": {"this_property": ["HSE06 single point with band energies (12 atoms, 16 k-points, bands at 6 k-points): 18 s on 16 vCPUs (Intel Xeon).", "r²SCAN+rVV10 single point with independent-particle optics (12 atoms, 54 k-points, 115 bands, k·p interpolation between the k-points): 66 s on 4 vCPUs (Intel Xeon).", "r²SCAN+rVV10 single point with independent-particle optics (12 atoms, 54 k-points, 1 k-point for the optics, 26 empty bands): 28 s on 4 vCPUs (Intel Xeon).", "Together these used 11 vCPU-minutes."]}}